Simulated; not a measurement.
{"formula": "C2H8CdCl3N", "space_group": "P2_1/c", "property": "refractive index and optical absorption", "method": {"name": "r²SCAN+rVV10 by independent particles, moved to HSE06's gap, without excitons, local fields, phonons or spin–orbit coupling", "program": "dft", "known_error": "In our tests on 54 crystals with direct gaps over 1.2 eV, it missed the refractive index measured below the gap by 3% on average, while Abbe numbers were about a quarter too high, and absorption near the edge was often only half the measured."}, "notes": ["Local fields would lower the index and the absorption most for light polarised perpendicular to its chains.", "The onsets rest on HSE06's gap, which is too narrow in such halides, and leave out excitons, which lower a real edge and so take back part of that error. In our tests on five, that gap lay from 1.5 eV under the measured edge of absorption to 0.3 above it.", "The remaining notes are on the crystal's structure and ground state.", "The gap in r²SCAN+rVV10 is typically 20 to 30% too narrow, by our tests."], "structure": {"cell": {"a": 8.474, "b": 13.033, "c": 6.676, "beta": 98.38}, "sites": [["N", "4e", 0.2227, 0.0567, 0.1819], ["H", "4e", 0.1133, 0.035, 0.4412], ["H", "4e", 0.1183, 0.0769, 0.0921], ["H", "4e", 0.1895, 0.1606, 0.412], ["H", "4e", 0.2368, 0.5211, 0.6659], ["H", "4e", 0.3232, 0.0568, 0.4879], ["H", "4e", 0.3435, 0.1926, 0.129], ["H", "4e", 0.3569, 0.0925, 0.9494], ["H", "4e", 0.4683, 0.0847, 0.1979], ["Cd", "4e", 0.2003, 0.7414, 0.0234], ["C", "4e", 0.2114, 0.0789, 0.3973], ["C", "4e", 0.3577, 0.1105, 0.1085], ["Cl", "4e", 0.0126, 0.1677, 0.7789], ["Cl", "4e", 0.1949, 0.5963, 0.2878], ["Cl", "4e", 0.4035, 0.6615, 0.8088]], "relaxed_in": "r²SCAN+rVV10", "starting_structure": "a calculated one from the Materials Project"}, "values": {"refractive_index_at_long_wavelengths": 1.69, "electronic_permittivity": 2.85, "refractive_index_at_589_nm": 1.71, "refractive_index_at_589_nm_by_polarisation": {"perpendicular to the bc plane": 1.7, "along b": 1.71, "along c": 1.73}, "birefringence_at_long_wavelengths": 0.036, "birefringence_at_589_nm": 0.038, "abbe_number": 44, "onset_of_direct_absorption_at_1_per_μm_eV": 6.0, "onset_above_band_gap_eV": 0.37, "onset_of_direct_absorption_at_10_per_μm_eV": 6.28, "direct_absorption_at_589_nm_per_μm": 0, "efficiency_of_an_ideal_solar_cell_0.5_μm_thick_by_direct_absorption_percent": 0.0}, "ground_state": {"method": "r²SCAN+rVV10", "program": "dft", "energy_above_hull_meV_per_atom": 62, "magnetic_order": "none"}, "notes_on_the_results": {"notes": ["Every transition is moved up by 0.83 eV, which makes the least direct gap 5.63 eV, as in HSE06. That is also its band gap.", "The transition across r²SCAN+rVV10's least direct gap, at Γ, is forbidden or nearly so: its Kane energy 2|p|²/m is under 0.01 eV. The first transition at that point whose mean Kane energy is 1 eV or more lies 0.55 eV higher.", "Direct absorption that is under 1 per μm, but can still matter in a thick piece, begins at the least direct gap of 5.63 eV.", "Some polarisation reaches 1 per μm at 5.95 eV, and at 6.32 eV all of them do, a spread of 0.36 eV. The first polarisation lies along b and the last along c, 90° apart.", "Up to 13 eV, the mean ε₂, smoothed by 0.1 eV, has peaks of 1.8 at 6.7 eV, 3.7 at 8.1 eV, 2.8 at 9.7 eV and 3.2 at 11.1 eV."]}, "run_times": {"this_property": ["HSE06 single point with band energies (60 atoms, 8 k-points, bands at 4 k-points): 24 s on 32 vCPUs (AMD EPYC).", "r²SCAN+rVV10 single point with independent-particle optics (60 atoms, 36 k-points, 18-point k-mesh for the optics, 287 bands, k·p interpolation between the k-points): 61 s on 16 vCPUs (AMD EPYC).", "r²SCAN+rVV10 single point with independent-particle optics (60 atoms, 36 k-points, 1 k-point for the optics, 106 empty bands): 34 s on 16 vCPUs (AMD EPYC).", "Together these used 38 vCPU-minutes."]}}